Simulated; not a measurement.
{"formula": "Ac2AgO4", "space_group": "I4/mmm", "property": "optical response and colour of a metal", "method": {"name": "r²SCAN", "program": "dft", "known_error": "In our tests on 21 metals, its reflectance near 633 nm missed the measured one by 4 percentage points in the median, but by 19 to 28 in copper, TiN and AuAl₂, and in an earlier test by 38 in VN."}, "notes": ["The spectrum is that of independent particles, without local fields or spin–orbit coupling. The free electrons' damping isn't calculated, but taken as 0.1 eV. The transitions between bands are smeared by 0.1 eV, and their lifetimes, which would smooth peaks and dips, are left out.", "A reflectance is a flat surface's at normal incidence, and the colour is that of its mirror reflection in daylight. They and ε are means over polarisations. The film is free-standing and has that mean ε, and the sunlight is AM1.5G. The sphere is far smaller than the wavelength, and a value for a range is a mean over photon energy. The dip is the lowest clear local minimum from 390 to 750 nm, and its place is only rough.", "The lowest plasmon is taken as the first energy at which ε₁ rises through zero with an ε₂ under 2, or under 5 if that zero is sharp. The strongest peak of energy loss can lie far higher."], "caution": "The crystal's structure or ground state is in some doubt; see the notes after the results.", "values": {"unscreened_plasma_energy_of_free_electrons_eV": 3.21, "least_unscreened_plasma_energy_over_polarisations_eV": 0.07, "polarisation_of_plasmon_and_onset": "across c", "lowest_plasmon_eV": 1.83, "interband_onset_eV": 3.27, "width_of_clear_window_above_plasmon_eV": 1.44, "reflectance_percent": {"450 nm": 9, "550 nm": 6, "633 nm": 9, "650 nm": 11}, "permittivity_at_633_nm": {"ε1": 1.8, "ε2": 0.67}, "dip_in_reflectance": {"wavelength_nm": 560, "reflectance_percent": 6}, "interband_ε2": {"0.5 eV": 0.0, "0.75 eV": 0.29, "1 eV": 0.18, "1.25 eV": 0.31, "1.5 eV": 0.66, "2 eV": 0.51, "3 eV": 0.23, "5 eV": 1.7}, "colour_CIELAB": {"L*": 32, "a*": 8, "b*": -6, "C*": 10}, "sunlight_absorbed_by_an_opaque_piece_percent": 68, "daylight_through_a_10_nm_film_percent": 94, "width_of_hyperbolic_range_eV": 1.29, "absorption_of_a_small_sphere_in_water_um2_per_um3": {"400 to 700 nm": 4.7, "700 to 1350 nm": 26}, "mean_interband_ε2_from_800_to_2500_nm": 0.29}, "structure": {"cell": {"a": 4.24, "c": 12.938}, "sites": [["Ag", "2a", 0, 0, 0], ["Ac", "4e", 0, 0, 0.3506], ["O", "4c", 0, 0.5, 0], ["O", "4d", 0, 0.5, 0.25]], "relaxed_in": "r²SCAN", "starting_structure": "a calculated one from the Alexandria database"}, "ground_state": {"method": "r²SCAN", "program": "dft", "energy_above_hull_meV_per_atom": 0, "magnetic_order": "none"}, "notes_on_the_results": {"notes": ["The free electrons' plasma energy is 3.21 eV (3.9 across c and 0.1 along c). The plasmon is given for light polarised across c, where the crystal conducts best. With the transitions between bands, the lowest plasmon lies at 1.83 eV, where that polarisation's ε₁ rises through zero and ε₂, with the free electrons' part, is 1.1. By axis, the lowest plasmons are: 1.83 eV across c and none under 8 eV along c.", "Up to 8 eV, the mean ε₂ of the transitions between bands has 5 peaks, of which the lowest in energy and the most prominent are 0.65 at 1.5 eV, 2.1 at 4.4 eV, 3.2 at 5.8 eV and 3.3 at 6.5 eV. For light polarised across c, the ε₂ of the transitions between bands first reaches 1 at 3.27 eV. It stays under 1 from the plasmon up to 3.27 eV, which is a clear window of 1.44 eV.", "At 633 nm, depending on the polarisation, it reflects 8% across c and 13% along c, a contrast of 5 points.", "Between 0.5 and 5 eV, a small sphere of it in water absorbs with its most prominent peak at 1.31 eV, where its cross-section for each volume is 73 μm² per μm³ and ε is −3.6 + 1.3i for the polarisation that absorbs most. The sphere's plasmon needs ε₁ near −3.5 and a small ε₂.", "From 0.3 eV, the lowest energy that is looked at, to 1.59 eV the crystal is hyperbolic: ε₁ is negative for one polarisation and positive for another, and in both larger in size than ε₂. The loss matters least at 1.00 eV, where ε is −10 + 1.7i across c and 4.4 + 0.13i along c. Its upper end is set by the negative ε₁, and just beyond it ε is −1.2 + 1.3i across c.", "The remaining notes are on the crystal's structure and ground state.", "By the formula's charges, there are holes on its Ag or its anions, which r²SCAN may spread too far. So the real crystal may have moments or a gap, as most other salts with such holes do in our calculations."]}, "run_times": {"this_property": ["r²SCAN single point with independent-particle optics (7 atoms, 512 k-points, 60 empty bands, k·p interpolation between the k-points): 22 min on 4 vCPUs (Intel Xeon)."]}}